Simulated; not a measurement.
{"series": "The Σ19 (331)[1-10] symmetric tilt boundary in bcc crystals", "what_changes": "the crystal", "about": "These values are gathered from the members' own records, and the series may have further members that aren't given here. A pair of members is compared in the methods that have both. The methods disagree on it if two put it in opposite orders, each by more than any stated margin, and it's otherwise too close to tell if one is within that margin. Signs are counted likewise. A percentage is null where the mean size is within the margin. Agreement between methods doesn't show that they're right.", "quantities": [{"quantity": "the boundary's energy, in J/m²", "methods_and_checks": [{"for": ["Nb", "Ta", "W"], "about": "DFT at 0 K in the DFT code, on the lowest form that a search with potentials found, but for any that was set aside. r²SCAN relaxed it, and PBEsol and RPBE are single points, scaled to their own bulk volumes. The parted faces keep the boundary's repeat, with no larger reconstruction, and may keep part of the boundary. This sort missed its lab check, of clean boundaries in metals. The median of three of our higher-energy boundaries stood for a polycrystal. The energies were measured hot, and ours are at 0 K. Works of separation are unchecked."}, {"for": ["V"], "about": "DFT at 0 K in the DFT code, on the lowest form that a search with potentials found, but for any that was set aside. The parted faces keep the boundary's repeat, with no larger reconstruction, and may keep part of the boundary. This sort missed its lab check, of clean boundaries in metals. The median of three of our higher-energy boundaries stood for a polycrystal. The energies were measured hot, and ours are at 0 K. Works of separation are unchecked."}], "members": [{"member": "Nb", "note": "With all its atoms free, the cleaved cell's thin grains or its second boundary changed, and r²SCAN's work of separation was 3.72 J/m². So the half of it around that boundary was held, which can leave the work a few per cent high. The grains are distorted even in their middles (an atom's neighbours lie up to 0.13 Å from their places), so the two boundaries interact. ", "r²SCAN": 1.147, "PBEsol": 1.23, "RPBE": 1.103}, {"member": "Ta", "note": "The grains are distorted even in their middles (an atom's neighbours lie up to 0.16 Å from their places), so the two boundaries interact. ", "r²SCAN": 1.347, "PBEsol": 1.384, "RPBE": 1.249}, {"member": "V"}, {"member": "W", "r²SCAN": 2.812, "PBEsol": 2.68, "RPBE": 2.492}]}, {"quantity": "the work of separation, in J/m²", "methods_and_checks": [{"for": ["Nb", "Ta", "W"], "about": "DFT at 0 K in the DFT code, on the lowest form that a search with potentials found, but for any that was set aside. r²SCAN relaxed it, and PBEsol and RPBE are single points, scaled to their own bulk volumes. The parted faces keep the boundary's repeat, with no larger reconstruction, and may keep part of the boundary. This sort missed its lab check, of clean boundaries in metals. The median of three of our higher-energy boundaries stood for a polycrystal. The energies were measured hot, and ours are at 0 K. Works of separation are unchecked."}, {"for": ["V"], "about": "DFT at 0 K in the DFT code, on the lowest form that a search with potentials found, but for any that was set aside. The parted faces keep the boundary's repeat, with no larger reconstruction, and may keep part of the boundary. This sort missed its lab check, of clean boundaries in metals. The median of three of our higher-energy boundaries stood for a polycrystal. The energies were measured hot, and ours are at 0 K. Works of separation are unchecked."}], "members": [{"member": "Nb", "note": "With all its atoms free, the cleaved cell's thin grains or its second boundary changed, and r²SCAN's work of separation was 3.72 J/m². So the half of it around that boundary was held, which can leave the work a few per cent high. The grains are distorted even in their middles (an atom's neighbours lie up to 0.13 Å from their places), so the two boundaries interact. ", "r²SCAN": 3.72, "PBEsol": 3.87, "RPBE": 3.17}, {"member": "Ta", "note": "The grains are distorted even in their middles (an atom's neighbours lie up to 0.16 Å from their places), so the two boundaries interact. ", "r²SCAN": 4.28, "PBEsol": 4.33, "RPBE": 3.64}, {"member": "V"}, {"member": "W", "r²SCAN": 4.85, "PBEsol": 5.08, "RPBE": 4.22}]}, {"quantity": "the excess volume, in Å³/Å²", "methods_and_checks": [{"for": ["Nb", "Ta", "W"], "about": "DFT at 0 K in the DFT code, on the lowest form that a search with potentials found, but for any that was set aside. r²SCAN relaxed it, and PBEsol and RPBE are single points, scaled to their own bulk volumes. The parted faces keep the boundary's repeat, with no larger reconstruction, and may keep part of the boundary. This sort missed its lab check, of clean boundaries in metals. The median of three of our higher-energy boundaries stood for a polycrystal. The energies were measured hot, and ours are at 0 K. Works of separation are unchecked."}, {"for": ["V"], "about": "DFT at 0 K in the DFT code, on the lowest form that a search with potentials found, but for any that was set aside. The parted faces keep the boundary's repeat, with no larger reconstruction, and may keep part of the boundary. This sort missed its lab check, of clean boundaries in metals. The median of three of our higher-energy boundaries stood for a polycrystal. The energies were measured hot, and ours are at 0 K. Works of separation are unchecked."}], "members": [{"member": "Nb", "note": "With all its atoms free, the cleaved cell's thin grains or its second boundary changed, and r²SCAN's work of separation was 3.72 J/m². So the half of it around that boundary was held, which can leave the work a few per cent high. The grains are distorted even in their middles (an atom's neighbours lie up to 0.13 Å from their places), so the two boundaries interact. ", "r²SCAN": 0.12}, {"member": "Ta", "note": "The grains are distorted even in their middles (an atom's neighbours lie up to 0.16 Å from their places), so the two boundaries interact. ", "r²SCAN": 0.12}, {"member": "V"}, {"member": "W", "r²SCAN": 0.24}]}]}